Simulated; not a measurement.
{"formula": "Sc3Bi2Sb", "space_group": "Immm", "property": "Bader charges", "method": {"name": "r²SCAN+rVV10, with Bader's analysis of the density", "program": "our DFT code", "known_error": "In our tests on over 100 crystals, our DFT code's and VASP's mean charges of an element differed by 0.01 e in the median, and by about 0.3 e at most, in perchlorates, where our DFT code's match a calculation with all the electrons."}, "notes": ["A Bader charge is not an oxidation state: in a salt it's usually smaller, and in an alloy it also counts how the atoms share the space.", "Our own script averages the atoms' charges, and gives any maximum of the density on a bond between two like atoms of a non-metal or metalloid to those atoms.", "Electrons between the atoms, as in an electride, count as an atom's unless the density has a maximum there.", "The values leave out spin–orbit coupling."], "structure": {"cell": {"a": 4.199, "b": 5.943, "c": 12.611}, "sites": [["Sc", "2a", 0, 0, 0], ["Sc", "4i", 0, 0, 0.3375], ["Bi", "4j", 0.5, 0, 0.1679], ["Sb", "2d", 0.5, 0, 0.5]], "relaxed_in": "r²SCAN+rVV10", "starting_structure": "a calculated one from the Alexandria database"}, "values": {"mean_charges_e": {"Sc": 1.56, "Bi": -1.52, "Sb": -1.64}, "mean_basin_volumes_Å3": {"Sc": 12.5, "Bi": 40.2, "Sb": 39.4}}, "ground_state": {"method": "r²SCAN+rVV10", "program": "our DFT code", "energy_above_hull_meV_per_atom": 8, "magnetic_order": "none"}, "run_times": {"this_property": ["Our DFT code, r²SCAN+rVV10 single point with Bader charges (6 atoms, 540 k-points): 13 s on 4 vCPUs (AMD EPYC)."]}}